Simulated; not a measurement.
{"formula": "TiS2", "space_group": "P-3m1", "property": "shifts of the vibrations at Γ with pressure", "method": {"name": "harmonic modes at Γ, from force constants by displacements in r²SCAN+rVV10, in cells with 1% less and more volume, with the shape and atoms relaxed", "program": "The DFT code, with our own scripts for the modes and their slopes", "known_error": "In our tests on 14 insulators without moments, half of 62 measured slopes, all under 10 cm⁻¹ per GPa, were met within 0.4, and nine in ten within 1.1."}, "notes": ["A Grüneisen parameter is −d ln ν/d ln V, and a slope is that times the frequency over the bulk modulus, both at zero pressure and 0 K.", "In our tests, two codes' Grüneisen parameters differed by up to 0.15 for lines above 170 cm⁻¹, and mostly by up to 0.4 for those from 90 to 150, and none under 90 was compared. For a line near 90 cm⁻¹ that pressure softens fast, they were −5.9 and −4.4.", "Polar modes are taken at their transverse frequencies."], "caution": "Some of these results are doubtful; see the notes after them.", "values": {"highest_mode_slope_cm-1_per_GPa": 4.0, "highest_mode_gruneisen_parameter": 0.34, "least_gruneisen_parameter_of_modes_from_50_cm-1": 0.34, "modes": [{"frequency_cm-1": 121, "symmetry": "Eu", "allowed_in": "infrared", "gruneisen_parameter": 2.1, "slope_cm-1_per_GPa": 7.9, "kinetic_energy_and_motion": "Ti 57%, S 43%; stretches Ti–S"}, {"frequency_cm-1": 250, "symmetry": "Eg", "allowed_in": "Raman", "gruneisen_parameter": 0.39, "slope_cm-1_per_GPa": 3.0, "kinetic_energy_and_motion": "S 100%"}, {"frequency_cm-1": 343, "symmetry": "A1g", "allowed_in": "Raman", "gruneisen_parameter": 0.56, "slope_cm-1_per_GPa": 6.0, "kinetic_energy_and_motion": "S 100%"}, {"frequency_cm-1": 377, "symmetry": "A2u", "allowed_in": "infrared", "gruneisen_parameter": 0.34, "slope_cm-1_per_GPa": 4.0, "kinetic_energy_and_motion": "Ti 57%, S 43%; stretches Ti–S"}], "bulk_modulus_GPa": 32, "percent_change_of_axes_for_1_percent_of_volume": {"a": 0.13, "c": 0.74}}, "measured": ["Measured: bulk modulus 45.9 GPa."], "structure": {"cell": {"a": 3.411, "c": 5.74}, "sites": [["Ti", "1a", 0, 0, 0], ["S", "2d", "1/3", "2/3", 0.2448]], "relaxed_in": "r²SCAN+rVV10", "starting_structure": "a measured one from the Crystallography Open Database"}, "ground_state": {"method": "r²SCAN+rVV10", "program": "dft", "energy_above_hull_meV_per_atom": 0, "magnetic_order": "none"}, "notes_on_the_results": {"notes": ["In frozen waves, with the same functional and other k-points, the mode nearest to the one at 121 cm⁻¹ lies at 139, so that frequency is doubtful.", "In its harmonic spectrum, by frozen waves, a mode at Γ or on the zone's boundary is too soft, beside the calculation's noise, to be sure of its frequency or that it's real.", "The remaining notes are on the crystal's structure and ground state.", "In r²SCAN+rVV10, a gap as narrow as this crystal's is often half the real one, or less."]}, "run_times": {"this_property": ["r²SCAN+rVV10 relaxation in a fixed cell, 5 runs (3 atoms, 847 k-points): from 5 s (1 step) to 13 s (3 steps) on 4 vCPUs (AMD EPYC), summing to 42 s.", "r²SCAN+rVV10 finite-difference Γ-point phonons with their ground state, 3 runs (3 atoms, 847 k-points): 24 to 25 s each on 16 vCPUs, summing to 74 s.", "Together these used 23 vCPU-minutes."]}}